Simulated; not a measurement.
{"material": "amorphous SrTiO₃", "defect": "C in place of O", "method": "These results are calculated by density functional theory, in the hybrid HSE06 unless a key names another functional. The film is modelled by 6 periodic cells, with no surface, which were chosen from 8 for a low energy and a wide gap. First the learned potential PET-MAD-S 1.6 quenched them from the melt at about 60 K/ps, with springs to keep hot anions from pairing. r²SCAN then aged each by keeping whichever of over 100 local disturbances lowered it, and r²SCAN+rVV10 relaxed it to zero stress. Plain r²SCAN then relaxed its atoms once more. Each site is a random O atom of a cell. The film only relaxes about the defect, and isn't melted or annealed with it, so an impurity that was there during growth may be bonded otherwise. Our plane-wave PAW DFT code relaxed each charge at fixed volume and spin, first in r²SCAN (500 eV) from distorted starts and from the neighbouring charges' structures, and then in HSE06 (450 eV) from the best of those, at Γ. Spin–orbit coupling and zero-point motion are left out. Charged cells have Kumagai and Oba's correction, and vertical levels that of Gake et al., both in our own code, with the film's dielectric constants from perturbation theory in r²SCAN, at Γ in one to three of its cells.", "known_error": "In our tests, mostly on vacancies, H and main-group guests in oxides and nitrides, a site's thermodynamic level in HSE06 moved by 0.05 eV in VASP at the same structures (root mean square), by 0.2 in a cell four times as large, and by 0.2 with 60% more starts, which moved a mean of six sites by 0.1. Most hardly moved, and a few by 1 eV or more. Those starts moved HSE06's vertical levels by 0.4 eV, and formation energies in both HSE06 and r²SCAN by 0.2, apart from two sites in Si₃N₄. Where we compared them, HSE06's gaps of such cells lay from about 1.5 eV under measured ones (SiO₂ and AlN) to about 1 over (Nb₂O₅), so whether a level near an edge is in a real film's gap isn't settled.", "check_against_measurements": "In HSE06, eleven vertical levels in amorphous oxides were 0.9 eV from measured absorption, photoemission and detrapping energies (root mean square), which misses our bar of 0.6, though an absorption also has the attraction that these leave out. The error in a change was 1.2 eV, against 2.1 for predicting none. HSE06's thermodynamic levels in two silicate glasses failed against redox potentials in melts: under 80% of pairs were in order, and changes were worse than predicting none. A melt compensates each charge and these cells don't, and the errors follow the defect's charge, by about 1 eV for each unit.", "definitions": "A level is the Fermi level at which two relaxed charges are equal in energy, whatever barrier lies between them. A vertical level keeps the atoms of its first charge, and has no attraction between electron and hole. Each method's edges are its own highest filled and lowest empty levels of the same cell with nothing added. They can be tail states, and they and the film's own traps can lie on the miscoordinated atoms that a fast quench leaves. U is the level at which a charge gains an electron less that at which it loses one. It is given only at sites where every carrier is on or beside the defect, so its mean needn't be the difference of the mean levels. A carrier counts as spread if under about half of it lies in a sphere of 15 atoms' volume. So small a cell can't hold a shallow, hydrogen-like state. A state with no unpaired electron is spin-restricted. Each method has its own state of each charge, which is the lowest that it found, except that one with a spread carrier has to be 0.7 eV lower to count, and one with a carrier trapped elsewhere 0.5 eV. Charges that weren't tried can be lower, as the film itself can trap further carriers. A bond is any contact within 0.45 Å of the covalent radii's sum that no third atom bridges at over 80°. Formation energies have the Fermi level at the method's own valence edge, and exchange atoms with graphite and O₂ molecules. They leave out what the glass itself gained, where undoing the defect shows a gain. An atom's spin or share is that in its Voronoi cell.", "charges_tried": ["+2", "+1", "0", "−1", "−2"], "site": "2 of 6", "place_angstrom": [9.81, 6.85, 0.97], "bonds_of_the_O_that_was_there_in_r2scan": "Ti at 1.89, Ti at 1.89, Sr at 2.56 Å", "the_host_cells_atoms_by_number_of_bonds_in_r2scan": {"O": {"3": 7, "4": 38, "5": 17, "6": 1}, "Sr": {"6": 3, "7": 11, "8": 7}, "Ti": {"5": 13, "6": 8}}, "structure_before_relaxing_made_from_the_r2scan_host": {"lattice_angstrom": [[11.534, 0.091, -0.098], [0.096, 11.229, 0.126], [-0.103, 0.135, 11.488]], "positions_angstrom": {"O1": [8.38, 7.95, 10.13], "O2": [4.61, 2.37, 6.83], "O3": [7.2, 2.28, 3.67], "O4": [6.76, 10.89, 2.74], "O5": [7.69, 5.24, 9.97], "O6": [11.36, -0.36, 6.58], "O7": [10.7, 9.31, 10.95], "O8": [5.67, 4.85, 3.62], "O9": [4.94, 5.02, 6.46], "O10": [11.54, 4.86, 2.62], "O11": [4.14, 9.87, 1.78], "O12": [8.51, 5.2, 7.33], "O13": [3.15, 4.48, 2.19], "O14": [4.56, 5.57, 9.33], "O15": [10.23, 6.51, 8.68], "O16": [1.41, 1.75, 7.36], "O17": [5.02, 7.64, 6.05], "O18": [3.76, 7.0, 0.78], "O19": [5.46, 4.65, 0.82], "O20": [0.33, 8.1, 3.6], "O21": [6.53, 7.17, 8.21], "O22": [11.4, 7.83, 6.53], "O23": [1.62, 9.09, 1.48], "O24": [8.96, 10.91, 8.82], "O25": [3.19, 9.41, 5.49], "O26": [11.47, 4.99, 6.57], "O27": [7.62, 8.98, 4.73], "O28": [4.01, 6.8, 3.72], "O29": [1.6, 4.91, 4.54], "O30": [1.08, 2.58, 1.64], "O31": [8.16, 2.4, 9.45], "O32": [10.43, 3.26, 4.6], "O33": [7.47, 1.26, 6.22], "O34": [4.3, 1.91, 1.58], "O35": [8.81, 4.68, 2.22], "O36": [8.95, 0.12, 3.73], "O37": [-1.6, 1.86, 7.68], "O38": [2.69, 11.01, 11.24], "O39": [9.75, 9.31, 2.16], "O40": [7.08, 6.46, 5.16], "O41": [8.62, 1.1, 1.15], "O42": [3.93, 11.09, 7.53], "O43": [9.85, 6.05, 4.87], "O44": [2.6, 3.55, 10.88], "O45": [1.91, 8.58, 10.61], "O46": [6.22, 7.1, 2.01], "O47": [0.29, 2.51, 9.98], "O48": [0.62, 5.16, 0.01], "O49": [7.99, 9.84, 0.37], "O50": [10.23, 3.5, 0.21], "O51": [2.38, 2.31, 4.07], "O52": [5.19, 2.52, 10.67], "O53": [3.86, 8.23, 8.31], "O54": [6.14, 9.72, 6.91], "O55": [5.38, 0.42, 4.87], "O56": [0.51, 10.89, 3.69], "O57": [8.76, 8.02, 7.04], "O58": [0.46, 11.06, 9.52], "O59": [2.68, 6.05, 7.46], "O60": [5.0, 9.24, 10.86], "O61": [0.21, 11.08, 0.99], "O62": [6.3, 0.81, 8.45], "Sr63": [5.18, 9.21, 3.76], "Sr64": [6.05, 3.64, 8.62], "Sr65": [1.92, 0.25, 5.49], "Sr66": [8.41, 7.09, 3.1], "Sr67": [1.54, 6.69, 1.9], "Sr68": [2.83, 1.34, 9.32], "Sr69": [2.33, 0.44, 1.95], "Sr70": [2.2, 6.3, 9.93], "Sr71": [10.47, 1.81, 2.69], "Sr72": [7.65, 3.33, 0.41], "Sr73": [10.14, 9.52, 5.13], "Sr74": [10.64, 9.05, 8.55], "Sr75": [5.95, 6.85, 10.92], "Sr76": [9.91, 0.92, 10.69], "Sr77": [8.11, 4.1, 5.07], "Sr78": [2.45, 3.83, 6.55], "Sr79": [1.92, 7.34, 5.42], "Sr80": [4.8, 2.63, 3.85], "Sr81": [10.02, 4.0, 8.96], "Sr82": [5.58, 0.08, 0.41], "Sr83": [6.84, 9.65, 9.26], "Ti84": [10.31, 6.44, 6.81], "Ti85": [1.03, 10.15, 11.15], "Ti86": [4.27, 9.33, 6.96], "Ti87": [4.43, 6.47, 7.77], "Ti88": [-0.35, 4.73, 4.76], "Ti89": [0.15, 9.56, 2.52], "Ti90": [4.87, 5.97, 2.19], "Ti91": [7.12, 8.12, 6.22], "Ti92": [3.61, 8.89, 0.33], "Ti93": [4.18, 3.4, 11.87], "Ti94": [9.34, 8.48, 0.13], "Ti95": [5.41, 0.78, 6.79], "Ti96": [8.18, 6.44, 8.71], "Ti97": [11.46, 0.96, 7.76], "Ti98": [0.76, 3.48, 11.42], "Ti99": [7.25, 0.69, 4.36], "Ti100": [10.25, 5.04, 1.25], "Ti101": [8.2, 1.19, 8.06], "Ti102": [8.43, 10.74, 2.06], "Ti103": [5.31, 6.03, 5.0], "Ti104": [1.8, 3.7, 3.04], "C105": [9.81, 6.85, 0.97]}}, "gap_in_hse06_ev": 5.0, "gap_in_r2scan_ev": 3.65, "levels": [{"charges": "+2/+1", "above_valence_edge_in_hse06_ev": 2.93, "below_conduction_edge_in_hse06_ev": 2.07, "above_valence_edge_in_r2scan_ev": 2.12}, {"charges": "+1/0", "above_valence_edge_in_hse06_ev": 3.54, "below_conduction_edge_in_hse06_ev": 1.46, "above_valence_edge_in_r2scan_ev": 2.64}, {"charges": "0/−1", "above_valence_edge_in_hse06_ev": 3.4, "below_conduction_edge_in_hse06_ev": 1.6, "above_valence_edge_in_r2scan_ev": 2.5, "notes_on_hse06": ["Here neither charge is the lowest anywhere in the gap."]}, {"charges": "−1/−2", "above_valence_edge_in_hse06_ev": 3.35, "below_conduction_edge_in_hse06_ev": 1.65, "above_valence_edge_in_r2scan_ev": 2.56}, {"charges": "+1/−1", "above_valence_edge_in_hse06_ev": 3.47, "below_conduction_edge_in_hse06_ev": 1.53, "above_valence_edge_in_r2scan_ev": 2.57}, {"charges": "0/−2", "above_valence_edge_in_hse06_ev": 3.38, "below_conduction_edge_in_hse06_ev": 1.63, "above_valence_edge_in_r2scan_ev": 2.53}, {"charges": "+1/−2", "above_valence_edge_in_hse06_ev": 3.43, "below_conduction_edge_in_hse06_ev": 1.57, "above_valence_edge_in_r2scan_ev": 2.57}], "vertical_levels": [{"from_charge": "+2", "to_charge": "+1", "above_valence_edge_in_hse06_ev": 4.07, "below_conduction_edge_in_hse06_ev": 0.94}, {"from_charge": "+1", "to_charge": "+2", "above_valence_edge_in_hse06_ev": 1.74, "below_conduction_edge_in_hse06_ev": 3.26}, {"from_charge": "+1", "to_charge": "0", "above_valence_edge_in_hse06_ev": 4.67, "below_conduction_edge_in_hse06_ev": 0.34}, {"from_charge": "0", "to_charge": "+1", "above_valence_edge_in_hse06_ev": 2.29, "below_conduction_edge_in_hse06_ev": 2.71}, {"from_charge": "−1", "to_charge": "0", "above_valence_edge_in_hse06_ev": 1.81, "below_conduction_edge_in_hse06_ev": 3.19}, {"from_charge": "−1", "to_charge": "−2", "above_valence_edge_in_hse06_ev": 4.34, "below_conduction_edge_in_hse06_ev": 0.66}, {"from_charge": "−2", "to_charge": "−1", "above_valence_edge_in_hse06_ev": 2.37, "below_conduction_edge_in_hse06_ev": 2.64}], "u_by_charge_in_hse06_ev": {"+1": 0.6, "0": -0.14, "−1": -0.04}, "states_in_hse06": [{"charge": "+2", "unpaired_electrons": 0, "carriers": "on or beside the defect", "lowest_of_the_charges_tried_at_fermi_levels": "below 2.93 eV", "formation_energy_in_r2scan_ev": 3.09, "correction_included_in_hse06_ev": 0.43, "bonds_of_the_added_C": "O at 1.24, Ti at 2.10, Ti at 2.17, Sr at 2.87 Å", "new_bonds_between_anions": ["O7–C105 at 1.24 Å"], "other_minima": [{"uncorrected_energy_over_this_in_hse06_ev": 1.13, "unpaired_electrons": 2}], "unpaired_electrons_tried_in_either_method": [0, 2], "starts": {"HSE06": 3, "r²SCAN": 19}, "largest_force_ev_per_angstrom": 0.032, "relaxed_positions_of_atoms_that_moved_over_0.15_angstrom": {"O1": [8.78, 8.25, 10.06], "O2": [4.52, 2.32, 7.04], "O5": [7.8, 5.44, 10.1], "O6": [11.26, -0.31, 6.43], "O7": [10.82, 7.63, 12.06], "O11": [4.2, 10.03, 1.86], "O12": [8.56, 5.32, 7.43], "O15": [10.39, 6.55, 8.68], "O18": [3.78, 7.19, 0.86], "O20": [0.45, 8.06, 3.39], "O21": [6.67, 7.31, 8.37], "O23": [1.62, 9.11, 1.15], "O29": [1.61, 4.74, 4.55], "O30": [0.99, 2.45, 1.56], "O33": [7.4, 1.38, 6.3], "O38": [2.67, 10.78, 11.06], "O39": [9.64, 9.21, 2.31], "O44": [2.68, 3.26, 10.85], "O45": [1.05, 8.51, 9.95], "O48": [0.63, 5.02, -0.09], "O50": [10.16, 3.37, 0.18], "O51": [2.37, 2.17, 3.94], "O52": [5.38, 2.61, 10.78], "O56": [0.42, 10.86, 3.15], "O58": [0.37, 11.14, 9.43], "O59": [2.63, 6.04, 7.3], "O60": [5.06, 9.35, 10.95], "O61": [-0.63, 9.99, 0.25], "Sr66": [8.3, 6.97, 3.12], "Sr67": [1.63, 6.58, 1.68], "Sr68": [2.8, 1.24, 9.19], "Sr70": [1.3, 6.32, 9.28], "Sr71": [10.38, 1.85, 2.86], "Sr73": [10.1, 9.42, 5.01], "Sr74": [10.58, 9.16, 8.41], "Sr75": [5.73, 6.87, 10.82], "Sr76": [9.89, 1.13, 10.69], "Sr77": [8.15, 4.06, 5.3], "Sr79": [1.94, 7.31, 5.26], "Sr82": [5.74, 0.2, 0.44], "Ti85": [0.98, 9.98, 10.82], "Ti89": [0.09, 9.36, 2.26], "Ti92": [3.73, 9.05, 0.48], "Ti94": [9.36, 8.81, 0.18], "Ti96": [8.29, 6.57, 8.81], "Ti97": [11.38, 1.0, 7.63], "Ti98": [0.89, 3.38, 11.34], "Ti100": [10.33, 4.79, 1.25], "Ti102": [8.43, 10.77, 2.23], "C105": [9.88, 6.85, 0.72]}}, {"charge": "+1", "unpaired_electrons": 1, "carriers": "on or beside the defect", "lowest_of_the_charges_tried_at_fermi_levels": "above 2.93 eV and below 3.43 eV", "formation_energy_in_r2scan_ev": 5.21, "correction_included_in_hse06_ev": 0.11, "bonds_of_the_added_C": "O at 1.33, Ti at 2.06, Ti at 2.06, Sr at 2.69 Å", "new_bonds_between_anions": ["O7–C105 at 1.33 Å"], "atoms_with_most_spin": [{"atom": "C105", "spin": 0.58}, {"atom": "O7", "spin": 0.16, "from_the_added_atom_angstrom": 1.3, "bonds": "C at 1.33, Ti at 1.99, Ti at 2.48, Sr at 2.50 Å"}, {"atom": "Ti100", "spin": 0.12, "from_the_added_atom_angstrom": 2.1, "bonds": "O at 1.74, O at 1.83, O at 1.87, C at 2.06, Sr at 3.34 Å"}], "unpaired_electrons_tried_in_either_method": [1, 3], "starts": {"HSE06": 1, "r²SCAN": 18}, "largest_force_ev_per_angstrom": 0.015, "relaxed_positions_of_atoms_that_moved_over_0.15_angstrom": {"O1": [8.71, 8.2, 10.0], "O5": [7.71, 5.39, 9.99], "O6": [11.27, -0.3, 6.38], "O7": [10.84, 7.69, 12.08], "O11": [4.17, 10.05, 1.84], "O14": [4.5, 5.48, 9.22], "O16": [1.38, 1.72, 7.2], "O18": [3.79, 7.19, 0.87], "O20": [0.5, 8.09, 3.38], "O21": [6.61, 7.29, 8.31], "O23": [1.64, 9.07, 1.06], "O29": [1.63, 4.71, 4.56], "O30": [0.95, 2.5, 1.57], "O38": [2.66, 10.77, 11.01], "O39": [9.67, 9.24, 2.32], "O44": [2.66, 3.04, 10.95], "O45": [1.04, 8.52, 9.84], "O48": [0.85, 5.04, -0.26], "O51": [2.37, 2.15, 3.89], "O52": [5.39, 2.6, 10.76], "O56": [0.43, 10.86, 3.03], "O58": [0.38, 11.16, 9.38], "O59": [2.68, 6.06, 7.23], "O61": [-0.63, 9.96, 0.16], "Sr67": [1.58, 6.56, 1.57], "Sr68": [2.76, 1.22, 9.18], "Sr69": [2.36, 0.53, 1.75], "Sr70": [1.26, 6.34, 9.13], "Sr71": [10.38, 1.85, 2.81], "Sr73": [10.14, 9.44, 4.95], "Sr74": [10.54, 9.16, 8.38], "Sr75": [5.72, 6.86, 10.83], "Sr76": [9.92, 1.13, 10.64], "Sr79": [1.94, 7.3, 5.22], "Sr82": [5.76, 0.17, 0.43], "Ti85": [0.98, 9.95, 10.77], "Ti89": [0.1, 9.32, 2.19], "Ti92": [3.71, 9.05, 0.48], "Ti94": [9.38, 8.68, 0.13], "Ti97": [11.4, 1.01, 7.58], "Ti98": [0.84, 3.42, 11.31], "Ti100": [10.22, 4.85, 1.36]}}, {"charge": "0", "unpaired_electrons": 0, "carriers": "on or beside the defect", "formation_energy_in_r2scan_ev": 7.84, "bonds_of_the_added_C": "O at 1.41, Ti at 1.93, Ti at 1.99, Sr at 2.57 Å", "new_bonds_between_anions": ["O35–C105 at 1.41 Å"], "other_minima": [{"uncorrected_energy_over_this_in_hse06_ev": 0.24, "unpaired_electrons": 0}, {"uncorrected_energy_over_this_in_hse06_ev": 0.61, "unpaired_electrons": 2}], "unpaired_electrons_tried_in_either_method": [0, 2], "starts": {"HSE06": 3, "r²SCAN": 24}, "largest_force_ev_per_angstrom": 0.03, "relaxed_positions_of_atoms_that_moved_over_0.15_angstrom": {"O1": [8.39, 8.02, 9.94], "O7": [10.81, 9.0, 11.03], "O32": [10.34, 3.33, 4.43], "O35": [8.72, 5.36, 1.55], "O46": [6.16, 7.12, 2.15], "O49": [7.97, 9.69, 0.46], "Sr66": [8.37, 7.23, 3.2], "Sr67": [1.75, 6.76, 2.22], "Sr68": [2.84, 1.17, 9.31], "Sr72": [7.72, 3.4, 0.28], "Sr74": [10.51, 8.97, 8.63], "Sr75": [6.08, 6.89, 11.06], "Sr79": [1.9, 7.36, 5.61], "Ti85": [0.94, 10.0, 11.17], "Ti94": [9.29, 8.3, 0.17], "Ti100": [10.58, 5.09, 0.95], "C105": [9.19, 6.5, 0.87]}}, {"charge": "−1", "unpaired_electrons": 1, "carriers": "on or beside the defect", "formation_energy_in_r2scan_ev": 10.35, "correction_included_in_hse06_ev": 0.09, "bonds_of_the_added_C": "Ti at 1.98, Ti at 1.99, Sr at 2.69, Sr at 3.02 Å", "atoms_with_most_spin": [{"atom": "C105", "spin": 0.77}], "unpaired_electrons_tried_in_either_method": [1], "starts": {"HSE06": 1, "r²SCAN": 20}, "largest_force_ev_per_angstrom": 0.015, "relaxed_positions_of_atoms_that_moved_over_0.15_angstrom": {"O18": [3.78, 7.1, 0.98], "O22": [11.51, 7.82, 6.67], "O33": [7.48, 1.09, 6.26], "O35": [8.75, 4.55, 2.44], "O44": [2.67, 3.01, 10.97], "O45": [1.85, 8.46, 10.68], "O48": [0.95, 5.02, -0.56], "O52": [5.38, 2.56, 10.79], "O59": [2.73, 6.04, 7.24], "Sr67": [1.34, 6.67, 1.27], "Sr68": [2.79, 1.15, 9.26], "Sr69": [2.3, 0.54, 1.8], "Sr70": [1.38, 6.71, 9.09], "Sr74": [10.43, 9.17, 8.48], "Sr79": [1.93, 7.31, 5.21], "Ti98": [0.85, 3.42, 11.27], "Ti100": [10.17, 4.92, 1.45]}}, {"charge": "−2", "unpaired_electrons": 0, "lowest_of_the_charges_tried_at_fermi_levels": "above 3.43 eV", "formation_energy_in_r2scan_ev": 12.91, "correction_included_in_hse06_ev": 0.38, "bonds_of_the_added_C": "Ti at 1.87, Ti at 1.90, Sr at 2.62, Sr at 3.00 Å", "unpaired_electrons_tried_in_either_method": [0, 2], "starts": {"HSE06": 1, "r²SCAN": 10}, "largest_force_ev_per_angstrom": 0.035, "relaxed_positions_of_atoms_that_moved_over_0.15_angstrom": {"O1": [8.4, 8.03, 9.97], "O2": [4.7, 2.32, 6.7], "O3": [7.25, 2.18, 3.82], "O7": [10.88, 9.09, 10.85], "O9": [5.06, 5.04, 6.56], "O10": [11.65, 5.01, 2.65], "O12": [8.62, 5.31, 7.3], "O18": [3.75, 7.1, 1.03], "O20": [0.3, 8.31, 3.7], "O22": [11.51, 7.83, 6.7], "O24": [8.86, 10.97, 8.99], "O30": [0.97, 2.69, 1.66], "O33": [7.5, 1.02, 6.27], "O34": [4.46, 1.89, 1.67], "O35": [8.75, 4.47, 2.44], "O38": [2.68, 10.88, 11.15], "O39": [9.85, 9.4, 2.04], "O44": [2.64, 2.96, 11.08], "O45": [1.95, 8.45, 10.7], "O48": [0.99, 5.02, -0.58], "O49": [7.9, 9.75, 0.45], "O52": [5.36, 2.58, 10.78], "O56": [0.58, 11.07, 3.55], "O59": [2.73, 6.03, 7.27], "O61": [0.22, 11.08, 0.83], "Sr67": [1.23, 6.74, 1.21], "Sr68": [2.78, 1.19, 9.29], "Sr69": [2.31, 0.6, 1.74], "Sr70": [1.37, 6.76, 9.08], "Sr74": [10.38, 9.16, 8.52], "Sr76": [9.96, 1.09, 10.66], "Sr77": [8.14, 4.17, 4.93], "Sr79": [1.93, 7.32, 5.23], "Ti100": [10.16, 4.93, 1.44], "C105": [9.77, 6.7, 0.9]}}]}